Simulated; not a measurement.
{"formula": "LaCrSb3", "space_group": "Pbcm", "property": "surface energy and work function", "of": {"face": "(0 1 0)", "terminations": ["Sb, with half a plane of La2Sb2 at 0.78 Å and 2 Cr at 2.27 Å beneath it as cut", "Sb, with half a plane of La2Sb2 at 0.56 Å and 2 Sb at 2.12 Å beneath it as cut"]}, "method": {"name": "r²SCAN+rVV10 on a slab", "program": "dft", "known_error": "In our r²SCAN tests on four faces of Fe and Ni, work functions were 0.25 to 1.0 eV too low, and Fe's mean surface energy matched measurement; other magnets' are untested."}, "notes": ["The slab was started in the crystal's magnetic order, and no other was tried at the face.", "The surface stress is rough: in our test on one face of a metal, it went from 0.8 to 1.9 N/m with the mesh and the thickness.", "The moments are sizes, for each element's outermost atoms, however deep those lie. Each is within a sphere whose radius is about 0.4 of its atom's shortest bond, so a change in that bond at the face changes the value by that alone.", "The cut isn't flat, but goes round some atoms.", "The slab's two sides differ, so its energy and stress are their means, and any pair of numbers is in the order of the terminations.", "The slab is bare and stoichiometric. A learned potential (PET-OMat) chose its cut and starting positions, from which r²SCAN+rVV10 relaxed it, with its middle held. A reconstruction may have been missed, and no other thickness was tried.", "The values leave out spin–orbit coupling.", "The remaining notes are on the crystal's structure and ground state.", "r²SCAN puts the magnetic metals Cr, Fe and Co too low in energy beside many of their compounds, so one that has been made can seem unstable, most of all where that element is among its competing phases.", "r²SCAN+rVV10 can give a metal moments that are too large, or that the real one lacks, and can choose the wrong order."], "caution": "The crystal's structure or ground state is in some doubt; see the notes after the results.", "values": {"mean_surface_energy_J_per_m2": 1.0, "work_function_eV": [4.28, 4.06], "mean_tensile_surface_stress_averaged_over_directions_N_per_m": 0.7, "outer_atoms_move_out_from_slab_middle_A": [{"Sb": 0.02}, {"Sb": -0.37}], "moment_within_spheres_of_topmost_atoms_μB": [{"Cr": 3.41}, {"Cr": 3.39}], "their_moment_within_spheres_in_the_crystal_μB": [{"Cr": 3.17}, {"Cr": 3.17}]}, "structure": {"cell": {"a": 13.405, "b": 6.248, "c": 6.183}, "sites": [["La", "4d", 0.1904, 0.004, 0.25], ["Cr", "4c", 0.5901, 0.25, 0], ["Sb", "4c", 0.9987, 0.25, 0], ["Sb", "4d", 0.2814, 0.5006, 0.25], ["Sb", "4d", 0.4356, 0.1083, 0.25]], "relaxed_in": "r²SCAN+rVV10", "starting_structure": "a calculated one from the Materials Project", "slab": {"atoms": 80, "thickness_A": 12.5, "surface_cell": {"a": 12.37, "b": 14.76, "gamma": 114.8}}}, "ground_state": {"method": "r²SCAN+rVV10", "program": "dft", "energy_above_hull_meV_per_atom": 25, "magnetic_order": "antiferromagnetic"}, "notes_on_the_results": {"notes": ["The cut breaks 9.7 La–Sb (3.33 to 3.39 Å), 4.8 Cr–Sb (2.73 to 2.74 Å) and 4.8 Sb–Sb (3.10 to 3.12 Å) bonds per nm², for the two new faces together.", "Another cut of this face gives 0.92 J/m², as the mean of its two sides.", "The remaining notes are on the crystal's structure and ground state.", "In its magnetic order, a distortion shifts atoms by up to 0.08 Å, which is averaged out in the structure that is given."]}, "run_times": {"this_property": ["The learned potential PET-OMat, first guess at the structure, which DFT may not use (40 atoms): 8 s on 4 vCPUs (Intel Xeon).", "The learned potential PET-OMat, screening and relaxations of candidate slabs, 3 runs (at most 96 atoms): from 75 s (1 face) to 3.9 min (6 faces) on 16 vCPUs (AMD EPYC), summing to 6.8 min.", "r²SCAN+rVV10 relaxation in a fixed cell, 4 runs (80 atoms, 9 k-points, spin-polarised, cell with vacuum): from 4.2 min (6 steps) to 6.2 min (10 steps) on 32 vCPUs, summing to 22 min.", "r²SCAN+rVV10 relaxation in a fixed cell (40 atoms, 18 k-points, spin-polarised, cell with vacuum, 6 steps): 4.0 min on 16 vCPUs (AMD EPYC).", "r²SCAN+rVV10 single point, 4 runs (80 atoms, 25 k-points, spin-polarised, cell with vacuum): 2.9 to 6.6 min each on 32 vCPUs, summing to 18 min.", "r²SCAN+rVV10 single point, 4 runs (40 atoms, spin-polarised): from 3.2 min (275 k-points) to 5.7 min (45 k-points, cell with vacuum) on 16 vCPUs (AMD EPYC), summing to 18 min.", "Together these used 29 vCPU-hours.", "These runs were for 5 cuts of its faces together."]}}